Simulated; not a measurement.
{"material": "NiAl(110) on KCl(110) (rock salt structure)", "family": "metal films on oxides and halides", "design": {"metal": "NiAl(110)", "substrate": "KCl(110)"}, "interface": "NiAl(110) on KCl(110) (rock salt structure)", "metal_structure": "caesium chloride", "model": "A clean film on a clean face, at 0 K. It is strained to a common cell with at least six of its atoms to a layer, and never to a smaller one or a multiple of that, even where the two lattices match, so it usually meets the face at many different sites. The work of adhesion is the work to part them, or twice the metal's surface energy if that is less. The contact angle follows from it by the Young–Dupré equation.", "method": "r²SCAN+rVV10 with PAW at 450 eV, in the DFT code. The learned potential PET-MAD searched for the face's reconstruction and the film's placing, and DFT relaxed the lowest that it found, with the ceramic's lower half held and the film's outer layers rigid. There is no dipole correction. Each material's crystal and surface energy, and an insulator's band edges, were calculated once beforehand, and aren't among this design's timed runs.", "check_against_measurements": {"summary": "The work of adhesion was compared with published wetting, mostly read at second hand (Harding 1970, Ogino 1973, Li 1992, Gladkikh 2015, and others). Nearly all is of liquid drops, whose works were divided by 0.78, the median ratio of the liquids' measured tensions to the calculated surface energies. On 46 pairs, changes were 0.73 J/m² off, against 0.84 for predicting none, but changes of substrate alone were no better than predicting none, and Fe, Co and Ni on silica came out about 1 J/m² too low. So the least change is supported only for a change of metal. A single contact angle, fitted to all pairs, does better, at 0.60. Pairs that reacted in the laboratory were left out, though some are allowed here, such as Ti on MgO. The angle was not scored, and the height and the barrier are unchecked. Three pairs that were found later, on Y₂O₃ and BaTiO₃, were missed by 0.4 to 0.6 J/m², and leave those figures nearly as they are. Only 16 of the listed crystals were compared, so the rest are unchecked, as are films of Sb, Bi and compounds.", "properties": {"work of adhesion": {"bar": "missed, with an error in a change of 0.73 J/m² where at most 0.45 was allowed, and 73% of signs right where 80% were needed", "least_change_taken_as_resolved": "0.8 J/m²"}}, "failed": {"a work of adhesion's change between two substrates": "an error in a change of 0.68 J/m², against a bar of 0.45 and 0.60 for predicting no change"}}, "known_limit": "The work to part is the strained film's, while the metal's surface energy is the unstrained one. The contact angle, the cap on the work of adhesion and any interface energy therefore mix the two, and may be biased where the strain changes the film's area by over 5%, as it does in this cell. The size of that bias wasn't calculated.", "warnings": ["The film is perfectly ordered, and none of its elements is let gather at a face. Its contact angle is only formal."], "work_of_adhesion_J_per_m2": 0.34, "work_to_part_J_per_m2": 0.34, "work_to_part_before_sides_relax_J_per_m2": 0.41, "work_to_part_by_PET_MAD_J_per_m2": 0.09, "given_back_as_sides_relax_J_per_m2": {"film": 0.03, "ceramic": 0.04}, "contact_angle_degrees": 146, "metal_surface_energy_J_per_m2": 2.0, "ceramic_surface_energy_mean_of_both_faces_J_per_m2": 0.36, "first_layer_above_highest_ceramic_atom_angstrom": 2.72, "first_layer_to_nearest_ceramic_atom": {"Al–K": {"least_angstrom": 3.42, "mean_angstrom": 3.89, "film_atoms": 9, "film_atoms_near_the_least": 5, "near_means_within_angstrom": 0.35}, "Al–Cl": {"least_angstrom": 2.41, "mean_angstrom": 3.66, "film_atoms": 9, "film_atoms_near_the_least": 1, "near_means_within_angstrom": 0.35}, "Ni–K": {"least_angstrom": 3.38, "mean_angstrom": 3.92, "film_atoms": 9, "film_atoms_near_the_least": 3, "near_means_within_angstrom": 0.35}, "Ni–Cl": {"least_angstrom": 3.0, "mean_angstrom": 3.81, "film_atoms": 9, "film_atoms_near_the_least": 1, "near_means_within_angstrom": 0.35}}, "in_the_top_angstrom_of_a_cell_of_the_bare_face": "1 Cl and 1 K", "area_angstrom2": 110.0, "film_principal_strains": [0.0287, 0.0287], "angle_as_laid_between_film_shortest_in_plane_bond_and_face_shortest_repeat_degrees": 15.8, "k_mesh": [3, 2, 1], "electron_barrier_with_HSE06_edges_eV": 3.07, "ceramic_HSE06_gap_on_its_mesh_eV": 6.6, "barrier_range_over_the_middle_atoms_eV": 0.53, "barrier_definition": "The bulk's HSE06 conduction edge, lined up on the electrostatic potential at the slab's middle atoms, less the slab's r²SCAN+rVV10 Fermi level. The range is the span of those atoms' line-ups. That span is between single sites of a thin, relaxed slab, and isn't the mean's error. In 173 test designs the innermost atoms alone moved the mean by at most about 0.25 eV.", "bulk_HSE06_and_r2SCAN_edges_seconds_on_16_CPUs": 6, "crystals": ["NiAl is indexed in Pm-3m, with a = 2.857 Å, as DFT relaxed it. It started from the Crystallography Open Database's entry 9008802, which PET-MAD relaxed first."], "structure_relaxed_by_PET_MAD": {"cell_angstrom": [[8.818, 0.0, 0.0], [0.0, 12.47, 0.0], [0.0, 0.0, 26.8]], "elements": ["K", "K", "K", "K", "Cl", "Cl", "Cl", "Cl", "K", "K", "K", "K", "Cl", "Cl", "Cl", "Cl", "K", "K", "K", "K", "Cl", "Cl", "Cl", "Cl", "K", "K", "K", "K", "Cl", "Cl", "Cl", "Cl", "Al", "Al", "Al", "Al", "Al", "Al", "Al", "Al", "Al", "Ni", "Ni", "Ni", "Ni", "Ni", "Ni", "Ni", "Ni", "Ni", "Al", "Al", "Al", "Al", "Al", "Al", "Al", "Al", "Al", "Ni", "Ni", "Ni", "Ni", "Ni", "Ni", "Ni", "Ni", "Ni", "Al", "Al", "Al", "Al", "Al", "Al", "Al", "Al", "Al", "Ni", "Ni", "Ni", "Ni", "Ni", "Ni", "Ni", "Ni", "Ni", "Al", "Al", "Al", "Al", "Al", "Al", "Al", "Al", "Al", "Ni", "Ni", "Ni", "Ni", "Ni", "Ni", "Ni", "Ni", "Ni"], "positions_angstrom": [[2.203, 3.114, 5.544], [2.203, 9.35, 5.544], [6.612, 3.114, 5.544], [6.612, 9.35, 5.544], [2.207, 12.466, 5.5], [2.207, 6.231, 5.5], [6.616, 12.466, 5.5], [6.616, 6.231, 5.5], [0.0, 0.0, 7.645], [0.0, 6.235, 7.645], [4.409, 0.0, 7.645], [4.409, 6.235, 7.645], [0.0, 3.118, 7.645], [0.0, 9.353, 7.645], [4.409, 3.118, 7.645], [4.409, 9.353, 7.645], [2.258, 3.111, 9.935], [2.162, 9.354, 9.963], [6.563, 3.098, 9.967], [6.601, 9.339, 9.968], [2.273, -0.017, 9.923], [2.128, 6.25, 9.899], [6.683, -0.025, 9.937], [6.535, 6.228, 9.905], [0.144, 0.134, 12.083], [-0.133, 6.143, 12.039], [4.535, -0.071, 12.12], [4.268, 6.211, 12.051], [8.844, 3.147, 11.924], [8.713, 9.306, 12.511], [4.369, 3.064, 12.423], [4.367, 9.314, 12.019], [5.653, 5.045, 15.294], [1.713, 3.646, 15.268], [6.641, 2.205, 15.276], [4.684, 7.776, 15.289], [0.762, 6.387, 15.335], [3.658, 10.558, 15.278], [8.58, 9.165, 15.028], [2.695, 13.3, 15.288], [7.572, 11.953, 15.316], [8.082, 4.33, 15.389], [4.182, 2.931, 15.23], [0.267, 1.525, 15.391], [7.132, 7.08, 15.392], [3.201, 5.728, 15.392], [6.127, 9.872, 15.413], [2.227, 8.446, 15.411], [5.138, 12.614, 15.406], [1.217, 11.271, 15.397], [7.607, 5.698, 17.299], [3.694, 4.288, 17.247], [8.58, 2.93, 17.279], [6.623, 8.469, 17.282], [2.708, 7.083, 17.307], [5.638, 11.246, 17.304], [1.723, 9.862, 17.274], [4.648, 1.578, 17.254], [0.736, 12.633, 17.303], [6.132, 3.619, 17.311], [2.208, 2.239, 17.315], [7.099, 13.327, 17.354], [5.152, 6.384, 17.35], [1.245, 4.997, 17.347], [4.174, 9.167, 17.322], [0.242, 7.805, 17.302], [3.196, 11.948, 17.349], [8.108, 10.526, 17.289], [5.643, 5.008, 19.28], [1.724, 3.622, 19.28], [6.622, 2.237, 19.28], [4.663, 7.779, 19.28], [0.744, 6.394, 19.28], [3.683, 10.55, 19.28], [8.582, 9.165, 19.28], [2.703, 13.322, 19.28], [7.602, 11.936, 19.28], [8.092, 4.315, 19.28], [4.173, 2.93, 19.28], [0.254, 1.544, 19.28], [7.112, 7.086, 19.28], [3.193, 5.701, 19.28], [6.133, 9.858, 19.28], [2.214, 8.472, 19.28], [5.153, 12.629, 19.28], [1.234, 11.243, 19.28], [7.602, 5.701, 21.3], [3.683, 4.315, 21.3], [8.582, 2.93, 21.3], [6.622, 8.472, 21.3], [2.703, 7.086, 21.3], [5.643, 11.243, 21.3], [1.724, 9.858, 21.3], [4.663, 1.544, 21.3], [0.744, 12.629, 21.3], [6.132, 3.622, 21.3], [2.214, 2.237, 21.3], [7.112, 13.322, 21.3], [5.153, 6.394, 21.3], [1.234, 5.008, 21.3], [4.173, 9.165, 21.3], [0.254, 7.779, 21.3], [3.193, 11.936, 21.3], [8.092, 10.55, 21.3]]}, "structure_relaxed_by_DFT": {"cell_angstrom": [[8.818, 0.0, 0.0], [0.0, 12.47, 0.0], [0.0, 0.0, 26.8]], "elements": ["K", "K", "K", "K", "Cl", "Cl", "Cl", "Cl", "K", "K", "K", "K", "Cl", "Cl", "Cl", "Cl", "K", "K", "K", "K", "Cl", "Cl", "Cl", "Cl", "K", "K", "K", "K", "Cl", "Cl", "Cl", "Cl", "Al", "Al", "Al", "Al", "Al", "Al", "Al", "Al", "Al", "Ni", "Ni", "Ni", "Ni", "Ni", "Ni", "Ni", "Ni", "Ni", "Al", "Al", "Al", "Al", "Al", "Al", "Al", "Al", "Al", "Ni", "Ni", "Ni", "Ni", "Ni", "Ni", "Ni", "Ni", "Ni", "Al", "Al", "Al", "Al", "Al", "Al", "Al", "Al", "Al", "Ni", "Ni", "Ni", "Ni", "Ni", "Ni", "Ni", "Ni", "Ni", "Al", "Al", "Al", "Al", "Al", "Al", "Al", "Al", "Al", "Ni", "Ni", "Ni", "Ni", "Ni", "Ni", "Ni", "Ni", "Ni"], "positions_angstrom": [[2.203, 3.114, 5.544], [2.203, 9.35, 5.544], [6.612, 3.114, 5.544], [6.612, 9.35, 5.544], [2.207, 12.466, 5.5], [2.207, 6.231, 5.5], [6.616, 12.466, 5.5], [6.616, 6.231, 5.5], [0.0, 0.0, 7.645], [0.0, 6.235, 7.645], [4.409, 0.0, 7.645], [4.409, 6.235, 7.645], [0.0, 3.118, 7.645], [0.0, 9.353, 7.645], [4.409, 3.118, 7.645], [4.409, 9.353, 7.645], [2.254, 3.107, 9.938], [2.192, 9.347, 9.954], [6.572, 3.09, 9.956], [6.579, 9.332, 9.97], [2.271, -0.033, 9.939], [2.112, 6.256, 9.923], [6.695, -0.048, 9.949], [6.531, 6.234, 9.918], [0.134, 0.099, 12.082], [-0.155, 6.096, 12.038], [4.538, -0.025, 12.096], [4.261, 6.194, 12.046], [8.843, 3.106, 11.957], [8.688, 9.28, 12.602], [4.41, 3.083, 12.28], [4.363, 9.324, 12.071], [5.657, 5.048, 15.275], [1.714, 3.647, 15.247], [6.65, 2.208, 15.258], [4.689, 7.777, 15.274], [0.771, 6.382, 15.318], [3.662, 10.562, 15.255], [8.588, 9.172, 15.011], [2.706, 13.299, 15.271], [7.576, 11.962, 15.301], [8.083, 4.34, 15.395], [4.188, 2.937, 15.272], [0.278, 1.521, 15.401], [7.138, 7.076, 15.4], [3.202, 5.73, 15.404], [6.124, 9.879, 15.406], [2.235, 8.446, 15.412], [5.148, 12.612, 15.413], [1.217, 11.279, 15.407], [7.611, 5.703, 17.287], [3.695, 4.291, 17.238], [8.583, 2.932, 17.263], [6.625, 8.473, 17.259], [2.708, 7.086, 17.293], [5.645, 11.245, 17.288], [1.729, 9.864, 17.254], [4.655, 1.576, 17.243], [0.741, 12.633, 17.292], [6.136, 3.625, 17.274], [2.209, 2.238, 17.282], [7.106, 13.331, 17.328], [5.154, 6.387, 17.324], [1.245, 4.996, 17.32], [4.177, 9.17, 17.291], [0.244, 7.817, 17.263], [3.201, 11.95, 17.322], [8.112, 10.522, 17.254], [5.644, 5.01, 19.248], [1.725, 3.624, 19.248], [6.624, 2.239, 19.248], [4.664, 7.781, 19.248], [0.745, 6.396, 19.248], [3.685, 10.552, 19.248], [8.583, 9.167, 19.248], [2.705, 13.324, 19.248], [7.604, 11.938, 19.248], [8.094, 4.317, 19.248], [4.174, 2.932, 19.248], [0.256, 1.546, 19.248], [7.114, 7.088, 19.248], [3.195, 5.703, 19.248], [6.134, 9.86, 19.248], [2.215, 8.474, 19.248], [5.154, 12.631, 19.248], [1.235, 11.245, 19.248], [7.604, 5.703, 21.268], [3.685, 4.317, 21.268], [8.584, 2.932, 21.268], [6.624, 8.474, 21.268], [2.705, 7.088, 21.268], [5.644, 11.245, 21.268], [1.725, 9.86, 21.268], [4.664, 1.546, 21.268], [0.745, 12.631, 21.268], [6.134, 3.624, 21.268], [2.215, 2.239, 21.268], [7.114, 13.324, 21.268], [5.154, 6.396, 21.268], [1.235, 5.01, 21.268], [4.174, 9.167, 21.268], [0.256, 7.781, 21.268], [3.195, 11.938, 21.268], [8.094, 10.552, 21.268]]}, "notes_on_the_results": {"warnings": ["The ceramic's top, from which the height is taken, is at its highest Cl, and 0.54 Å above the bare face's. Of the atoms in its outer 1 Å, 2 of 4 Cl have risen by 0.28 to 0.58 Å, 1 of 4 K has risen by 0.11 Å and 1 of 4 Cl has sunk by 0.11 Å. The rest have kept their heights within 0.1 Å."]}, "run_times": ["search of a film's placings with PET-MAD (104 atoms): 56 s on 16 vCPUs (AMD EPYC).", "r²SCAN+rVV10 relaxation of a slab, 5 runs (32 to 104 atoms): 18 to 112 s each on 16 vCPUs (AMD EPYC).", "r²SCAN+rVV10 levels of a slab (104 atoms): 44 s on 16 vCPUs (AMD EPYC)."]}